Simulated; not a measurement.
{"material": "amorphous SiO₂/largely crystalline HfO₂ with an oxide layer of 75% Ga and 25% Sn", "family": "dipole layers between amorphous silica and largely crystalline hafnia", "design": {"dopant": "Ga", "codopant": "Sn", "share": 25}, "added_cations_1e14_per_cm2": {"Ga": 5.44, "Sn": 1.81}, "method": "Learned potentials made this structure. NEP89 quenched the two films, and PET-MAD relaxed them, and then, with every mass set to 25 u, melted the middle of the stack at 5000 K, held it at 3200 K for 4.5 ps, cooled it to 1400 K in 9 ps and then to 100 K, and relaxed it. r²SCAN at 500 eV (PAW, Γ point, dipole correction) then relaxed it for up to 12 steps, towards 0.12 eV/Å. Atoms tagged 0 stayed where the potentials put them, and those tagged 2 moved as one body. The undoped stacks' and crystalline oxides' values were calculated beforehand in the DFT code, with the same PAW files. A threshold shift is the vacuum step of a blank, which is the same stack with a layer of HfO₂, less this stack's.", "check_against_measurements": "This method missed its check: for six elements, differences between mean shifts were 0.32 V off, where 0.25 was allowed and predicting no change gives 0.44. That supports a large change's direction, and not its size. The other quantities are unchecked. No measured shift was compared for Ga. No measured shift was compared for Sn.", "limits": "There is no silicon channel, gate metal or fixed charge, and the layer was put at the interface by hand. The potentials have no explicit long-range electrostatics. PET-MAD's energies favour large dipoles more than r²SCAN's do, so it probably exaggerates differences between layers. The slab's free faces can set its gap. The melt's height is fixed by an assumed volume for each oxide, which the added thickness mostly repeats.", "note": "This is one small glass. Its step scatters from glass to glass by 0.6 to 1.2 V, depending on the layer, so only the mean of many is a prediction. A state's shares are as the DFT code divides it among the atoms, and another division would give other shares.", "zero_of_the_shifts": "The blank only adds HfO₂ to HfO₂, which should shift nothing, yet its vacuum step lies 0.26 ± 0.05 V from that of the stack with no layer, for an unknown cause. So the zero of these shifts is unsure by about that much, and those from the blank were mostly more negative than the measured ones.", "threshold_shift_of_all_cells_V": {"mean": 0.078, "standard_error": 0.067, "cells": 119, "mean_from_the_stack_with_no_layer": 0.344}, "r2SCAN": {"vacuum_step_hafnia_less_silica_eV": -2.788, "slab_gap_eV": 2.867, "highest_filled_state_shares": {"Si": 0.02, "O": 0.97, "Hf": 0.0, "Ga": 0.0, "Sn": 0.01}, "lowest_empty_state_shares": {"Si": 0.03, "O": 0.52, "Hf": 0.23, "Ga": 0.08, "Sn": 0.14}, "threshold_shift_V": 1.094, "largest_force_left_eV_per_angstrom": 0.055, "dopants": {"Ga": {"effective_coordination_number": 4.43, "oxygen_bond_angstrom": 1.908, "share_of_its_oxygens_on_Si": 0.36, "share_of_its_oxygens_on_Hf": 0.76}, "Sn": {"effective_coordination_number": 4.96, "oxygen_bond_angstrom": 2.048, "share_of_its_oxygens_on_Si": 0.64, "share_of_its_oxygens_on_Hf": 0.45}}, "Si_O_Si_bridges": 38, "oxygens_on_one_Si": 20, "O_O_bonds": 0}, "structure_from_the_learned_potentials": {"cell_angstrom": [10.5, 10.5, 29.0], "elements": "Si O O O O O Si O O O O O Si Si O Si O O O Si O O O Si O Si Si Si O O Si Si O Si Si Si O O O Si Si O Si O O Si O O O O O Si O Si O O O O Si O Si O Si O O O O O O O O O O O O O O O Hf Hf O O O O O Hf Hf Hf Hf O O O O O O O Hf O Hf Hf O Hf O Hf Hf O O O O O Hf O O O O O O Hf O O O Hf O O Hf Hf O Hf O O Hf O Hf Hf O Hf O O O O O O Hf Hf O O O Ga O O O Ga O Sn Ga Ga O Ga O O Sn O Ga O O", "tags": "110111110011111110000100100001110110001000001000001010101010001011100111111222121221212111212211212222212221112112122112121111122212212211122211111111111111111111111", "positions_angstrom": [[4.935, 0.888, 16.485], [3.636, 6.473, 12.926], [5.498, 1.942, 7.891], [5.778, 8.04, 12.11], [4.748, 0.077, 15.149], [3.028, 3.155, 14.018], [2.394, 6.752, 9.517], [3.399, 8.874, 13.281], [8.62, 5.064, 6.791], [3.021, 6.167, 8.097], [3.529, 1.122, 12.39], [7.388, 4.789, 11.538], [6.495, 9.028, 11.038], [10.296, 2.859, 11.557], [1.956, 5.824, 10.774], [9.437, 8.47, 15.159], [0.414, 8.504, 12.113], [2.45, 4.68, 5.888], [6.457, 4.384, 8.12], [3.416, 8.642, 6.352], [3.221, 0.674, 7.531], [8.35, 5.795, 9.307], [1.993, 8.897, 7.148], [6.089, 3.212, 7.069], [9.265, 1.55, 15.103], [8.752, 9.887, 7.413], [2.376, 6.126, 6.582], [6.188, 8.374, 7.903], [5.011, 3.895, 6.065], [3.973, 1.517, 9.979], [4.646, 7.716, 13.222], [4.781, 1.248, 11.37], [9.232, 0.253, 6.114], [8.709, 5.378, 10.835], [8.929, 2.945, 14.329], [0.744, 7.982, 7.675], [3.233, 3.182, 7.884], [9.786, 8.64, 7.586], [0.963, 7.503, 9.17], [7.53, 5.58, 7.907], [8.826, 3.444, 6.692], [0.48, 1.343, 7.731], [0.002, 1.269, 6.172], [3.533, 9.895, 5.322], [9.954, 4.308, 10.948], [3.462, 3.5, 6.284], [7.404, 2.807, 6.221], [4.726, 8.61, 7.285], [8.807, 0.345, 8.732], [3.287, 2.171, 5.378], [1.252, 7.569, 18.532], [3.953, 1.818, 8.433], [7.312, 3.297, 14.353], [2.821, 0.724, 5.925], [3.24, 8.342, 16.166], [9.991, 2.781, 5.765], [5.67, 2.498, 11.794], [9.069, 2.975, 8.234], [9.289, 8.198, 12.14], [6.768, 6.92, 7.485], [9.789, 1.638, 8.792], [0.836, 6.633, 6.744], [2.396, 1.902, 13.228], [7.237, 9.408, 7.239], [5.772, 10.474, 11.251], [10.214, 1.808, 10.333], [9.076, 2.649, 12.696], [3.229, 7.18, 5.671], [1.272, 0.677, 5.411], [3.226, 7.942, 10.287], [9.166, 6.665, 11.68], [6.227, 8.55, 9.512], [2.847, 3.69, 18.298], [0.327, 4.955, 17.903], [8.869, 2.017, 20.038], [10.109, 5.346, 23.629], [2.052, 5.352, 23.668], [7.62, 3.603, 21.86], [2.316, 1.637, 18.215], [0.904, 0.096, 23.249], [1.51, 10.368, 19.14], [10.147, 3.595, 21.672], [2.054, 8.845, 23.668], [3.753, 7.015, 18.195], [4.854, 5.358, 23.61], [10.107, 0.449, 19.514], [3.485, 8.85, 22.134], [8.197, 0.532, 16.556], [2.285, 5.616, 18.483], [3.819, 8.936, 19.919], [4.856, 1.857, 23.612], [0.071, 9.565, 15.389], [10.146, 7.097, 21.672], [4.895, 7.102, 21.652], [3.961, 2.137, 16.75], [2.643, 5.592, 16.352], [8.737, 5.353, 22.156], [1.126, 5.432, 20.169], [8.737, 1.853, 22.156], [0.905, 7.098, 23.251], [7.622, 7.105, 21.861], [6.145, 0.106, 23.244], [4.854, 8.855, 23.608], [2.712, 8.951, 18.15], [0.906, 3.597, 23.251], [2.366, 0.098, 21.85], [4.894, 3.601, 21.655], [6.318, 1.946, 19.938], [9.055, 5.017, 19.991], [6.525, 5.453, 19.987], [6.147, 3.604, 23.243], [7.962, 4.003, 17.334], [6.42, 8.644, 19.803], [7.294, 5.355, 23.673], [3.674, 1.76, 19.899], [2.369, 3.601, 21.853], [10.11, 8.854, 23.628], [7.628, 8.39, 18.192], [9.776, 6.964, 15.578], [2.056, 1.847, 23.668], [7.376, 10.452, 18.302], [6.147, 7.105, 23.24], [6.108, 7.206, 17.554], [8.131, 9.037, 11.298], [4.531, 6.715, 16.224], [7.355, 3.684, 19.483], [6.426, 1.653, 16.422], [3.486, 1.85, 22.136], [7.297, 1.857, 23.678], [7.619, 0.107, 21.862], [5.256, 6.916, 19.617], [7.294, 8.856, 23.674], [3.485, 5.352, 22.136], [5.597, 0.145, 19.68], [2.366, 7.1, 21.849], [8.737, 8.856, 22.154], [9.259, 8.838, 19.76], [0.786, 2.25, 19.392], [9.892, 0.681, 17.51], [4.893, 0.103, 21.655], [10.114, 1.847, 23.624], [10.145, 0.094, 21.669], [10.173, 6.866, 19.551], [9.447, 5.3, 16.595], [4.969, 4.644, 15.814], [5.379, 7.498, 14.64], [8.842, 6.816, 18.038], [4.361, 3.498, 19.589], [1.877, 0.707, 14.256], [1.363, 2.48, 16.482], [1.156, 2.512, 12.35], [3.09, 9.776, 14.921], [8.17, 9.051, 16.188], [2.168, 7.502, 11.971], [0.7, 0.793, 15.794], [0.12, 3.878, 19.85], [8.814, 8.473, 13.676], [6.285, 3.606, 16.538], [4.663, 10.498, 17.858], [5.66, 3.751, 18.318], [2.976, 3.693, 15.885], [2.228, 0.029, 16.787], [6.937, 3.424, 12.538], [3.797, 5.313, 20.019], [9.748, 4.152, 14.966]]}, "structure_after_r2SCAN": {"cell_angstrom": [10.5, 10.5, 29.0], "elements": "Si O O O O O Si O O O O O Si Si O Si O O O Si O O O Si O Si Si Si O O Si Si O Si Si Si O O O Si Si O Si O O Si O O O O O Si O Si O O O O Si O Si O Si O O O O O O O O O O O O O O O Hf Hf O O O O O Hf Hf Hf Hf O O O O O O O Hf O Hf Hf O Hf O Hf Hf O O O O O Hf O O O O O O Hf O O O Hf O O Hf Hf O Hf O O Hf O Hf Hf O Hf O O O O O O Hf Hf O O O Ga O O O Ga O Sn Ga Ga O Ga O O Sn O Ga O O", "tags": "110111110011111110000100100001110110001000001000001010101010001011100111111222121221212111212211212222212221112112122112121111122212212211122211111111111111111111111", "positions_angstrom": [[5.1, 0.732, 16.385], [3.652, 6.361, 12.885], [5.498, 1.942, 7.891], [5.787, 7.968, 12.069], [4.822, -0.043, 15.039], [3.074, 2.989, 13.976], [2.38, 6.731, 9.511], [3.411, 8.751, 13.274], [8.62, 5.064, 6.791], [3.021, 6.167, 8.097], [3.448, 0.968, 12.309], [7.352, 4.672, 11.47], [6.501, 8.982, 11.021], [10.278, 2.813, 11.554], [1.919, 5.771, 10.744], [9.32, 8.361, 15.101], [0.394, 8.372, 12.171], [2.45, 4.68, 5.888], [6.457, 4.384, 8.12], [3.416, 8.642, 6.352], [3.221, 0.674, 7.531], [8.351, 5.781, 9.306], [1.993, 8.897, 7.148], [6.089, 3.212, 7.069], [9.338, 1.616, 15.112], [8.752, 9.887, 7.413], [2.376, 6.126, 6.582], [6.188, 8.374, 7.903], [5.011, 3.895, 6.065], [4.032, 1.547, 9.987], [4.666, 7.604, 13.172], [4.766, 1.178, 11.388], [9.232, 0.253, 6.114], [8.681, 5.305, 10.81], [8.979, 2.959, 14.304], [0.744, 7.982, 7.675], [3.233, 3.182, 7.884], [9.786, 8.64, 7.586], [0.963, 7.504, 9.171], [7.53, 5.58, 7.907], [8.826, 3.444, 6.692], [0.48, 1.343, 7.731], [0.002, 1.269, 6.172], [3.533, 9.895, 5.322], [9.942, 4.26, 10.95], [3.462, 3.5, 6.284], [7.404, 2.807, 6.221], [4.726, 8.61, 7.285], [8.807, 0.345, 8.732], [3.287, 2.171, 5.378], [1.353, 7.412, 18.448], [3.953, 1.818, 8.433], [7.361, 3.329, 14.391], [2.821, 0.724, 5.925], [3.347, 8.201, 16.115], [9.991, 2.781, 5.765], [5.605, 2.373, 12.032], [9.069, 2.975, 8.234], [9.263, 8.101, 12.109], [6.768, 6.92, 7.485], [9.789, 1.638, 8.792], [0.836, 6.633, 6.744], [2.373, 1.775, 13.185], [7.237, 9.408, 7.239], [5.782, 10.426, 11.252], [10.221, 1.77, 10.336], [9.027, 2.609, 12.676], [3.229, 7.18, 5.671], [1.272, 0.677, 5.411], [3.209, 7.895, 10.322], [9.108, 6.566, 11.7], [6.216, 8.521, 9.506], [2.985, 3.53, 18.214], [0.43, 4.842, 17.816], [8.987, 1.901, 19.944], [10.218, 5.198, 23.533], [2.16, 5.204, 23.573], [7.728, 3.456, 21.765], [2.406, 1.485, 18.133], [1.012, -0.052, 23.153], [1.585, 10.216, 19.043], [10.255, 3.448, 21.576], [2.162, 8.698, 23.573], [3.839, 6.865, 18.137], [4.962, 5.21, 23.514], [10.174, 0.302, 19.41], [3.593, 8.703, 22.038], [8.399, 0.319, 16.419], [2.397, 5.452, 18.403], [3.899, 8.804, 19.838], [4.964, 1.709, 23.516], [-0.339, 9.713, 15.382], [10.254, 6.95, 21.577], [5.003, 6.955, 21.556], [4.086, 1.949, 16.676], [2.753, 5.438, 16.281], [8.846, 5.206, 22.061], [1.238, 5.27, 20.087], [8.845, 1.706, 22.06], [1.013, 6.951, 23.155], [7.731, 6.958, 21.765], [6.253, -0.042, 23.148], [4.962, 8.707, 23.512], [2.797, 8.791, 18.08], [1.014, 3.45, 23.155], [2.474, -0.05, 21.755], [5.002, 3.453, 21.56], [6.421, 1.829, 19.829], [9.168, 4.869, 19.893], [6.632, 5.29, 19.91], [6.255, 3.457, 23.148], [8.102, 3.934, 17.218], [6.496, 8.51, 19.732], [7.402, 5.208, 23.577], [3.812, 1.586, 19.779], [2.477, 3.453, 21.758], [10.218, 8.706, 23.532], [7.71, 8.246, 18.142], [9.916, 6.949, 15.526], [2.164, 1.699, 23.572], [7.616, 10.318, 18.246], [6.255, 6.958, 23.145], [6.198, 7.027, 17.507], [8.14, 8.978, 11.266], [4.632, 6.567, 16.16], [7.482, 3.555, 19.346], [6.601, 1.462, 16.307], [3.594, 1.702, 22.041], [7.405, 1.709, 23.583], [7.727, -0.041, 21.766], [5.36, 6.746, 19.527], [7.402, 8.709, 23.578], [3.593, 5.205, 22.04], [5.714, 0.018, 19.587], [2.474, 6.953, 21.753], [8.845, 8.708, 22.059], [9.367, 8.679, 19.694], [0.918, 2.098, 19.347], [10.033, 0.674, 17.444], [5.001, -0.044, 21.559], [10.222, 1.7, 23.529], [10.253, -0.054, 21.574], [10.286, 6.718, 19.463], [9.573, 5.237, 16.513], [5.07, 4.49, 15.731], [5.438, 7.343, 14.565], [8.946, 6.692, 17.963], [4.523, 3.324, 19.46], [1.851, 0.567, 14.202], [1.494, 2.384, 16.431], [1.106, 2.451, 12.395], [3.159, 9.672, 14.901], [8.042, 8.805, 16.133], [2.161, 7.396, 11.978], [0.75, 0.762, 15.74], [0.226, 3.72, 19.767], [8.716, 8.344, 13.628], [6.465, 3.455, 16.356], [4.84, 10.312, 17.742], [5.808, 3.597, 18.164], [3.138, 3.542, 15.83], [2.251, -0.149, 16.67], [6.941, 3.352, 12.537], [3.921, 5.14, 19.926], [9.847, 4.185, 14.822]]}, "run_times": ["melt and quench of 2 cells with the learned potential PET-MAD, 64 runs (165 atoms): 4,170 to 7,216 s each on 4 vCPUs (AMD EPYC).", "r²SCAN relaxation, 128 runs (165 atoms): 129 to 1,462 s each on 16 vCPUs (AMD EPYC, Intel Xeon).", "HSE06 single point, 4 runs (165 atoms): 573 to 1,313 s each on 16 vCPUs (AMD EPYC, Intel Xeon)."]}